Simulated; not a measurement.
{"formula": "Sb2Se3", "space_group": "Pnma", "property": "point defect", "of": {"defect": "interstitial H"}, "method": {"name": "HSE06 supercell at one k-point, with the atoms relaxed from where r²SCAN+rVV10 left them after a search in PBEsol, and corrected for its size, with r²SCAN+rVV10's changes of energy in a larger supercell of 120 atoms", "program": "VASP 6.6.1, with our DFT code for the band gap and the permittivities, and pydefect 0.10.1 for the correction", "known_error": "Hydrogen's levels were 0.09 eV from measured ones on average in eight semiconductors; those tests had no larger supercell and no relaxation in the hybrid."}, "notes": ["Charges from +1 to −1 were calculated, in a supercell of 60 atoms whose images lie 11.6 Å apart. There, at one mean-value k-point, away from Γ, VASP relaxed 26 defect structures with PBEsol, and then, with r²SCAN+rVV10, the best at each charge that the defect held. A relaxation stops, often at its first step in the second functional, once it is predicted to gain under 4 meV more in the first or 8 meV in the second, and that gain is counted. One that runs out of steps may have up to 50 meV left. The size correction (after Kumagai and Oba) uses a static permittivity of 13 to 111 by axis.", "Only its likeliest places were calculated, so a lower one may have been missed. Only the nearest neighbours are listed, so longer bonds may be left out.", "The remaining notes are on the crystal's structure and ground state.", "Without spin–orbit coupling, a narrow gap in r²SCAN+rVV10 of a compound of Sb, Te, Hg or Tl can be too wide as well as too narrow."], "values": {"host_band_gap_eV": 1.45, "stable_charges": [1, -1], "transition_levels": [{"charges": "+1/-1", "above_valence_band_eV": 1.04, "below_conduction_band_eV": 0.4}]}, "structure": {"cell": {"a": 12.011, "b": 3.989, "c": 11.603}, "sites": [["Sb", "4c", 0.0302, 0.25, 0.1709], ["Sb", "4c", 0.3552, 0.25, 0.9615], ["Se", "4c", 0.0531, 0.25, 0.6287], ["Se", "4c", 0.2104, 0.25, 0.306], ["Se", "4c", 0.3721, 0.25, 0.5542]], "relaxed_in": "r²SCAN+rVV10", "starting_structure": "a measured one from the Crystallography Open Database"}, "ground_state": {"method": "r²SCAN+rVV10", "program": "our DFT code", "energy_above_hull_meV_per_atom": 0, "magnetic_order": "none"}, "notes_on_the_results": {"notes": ["VASP then relaxed the perfect cell and two of the defect's structures in HSE06, on the same lattice but without dispersion forces. The perfect cell's atoms moved by up to 0.05 Å, which gained 0.25 eV, and the defect's structures were given the same moves beforehand. The valence-band top is the perfect cell's highest level, moved by r²SCAN's step from its k-point to the true top. The gap of 1.45 eV is HSE06's by our DFT code on r²SCAN's structure, plus the 0.04 eV by which relaxing widened it at the cell's k-point. These values leave out spin–orbit coupling, which narrows the ground state's gap by 0.08 eV.", "With r²SCAN+rVV10, VASP also relaxed the states that are stable or nearly so in a larger supercell, of 120 atoms whose images lie 16.7 Å apart, and corrected them likewise. That changed their energies by −0.01 eV at +1 and +0.08 eV at −1. HSE06 wasn't run in that cell, and its energies at those charges are given the same changes.", "As the Fermi level rises through the gap, the defect's charge goes from +1 to −1. (+1/−1) lies 1.04 eV above the valence-band top and 0.40 eV below the conduction-band bottom. It takes more than one electron at once (negative U), and there the charge 0 lies 0.40 eV higher by a hydrogen-like estimate.", "Counting from the valence-band top, the study from r²SCAN+rVV10's energies, in HSE06's gap of 1.41 eV on r²SCAN's structure, has (+1/−1) at 0.92 eV.", "At a charge of +1, it has 1 Se at 1.47 Å. At a charge of −1, it has 1 Sb at 1.74 Å, and one Sb atom has moved 1.0 Å towards it.", "The defect's own relaxation in HSE06 gained 0.02 eV at +1 and 0.05 eV at −1.", "From H₂ gas at 1000 K and 1 bar, whatever else that would form, H⁺ costs 0.31 eV with the Fermi level at the valence-band top."]}, "run_times": {"this_property": ["Our DFT code, r²SCAN single point (20 atoms, 20 k-points): 16 s on 4 vCPUs (AMD EPYC).", "Our DFT code, r²SCAN single point (20 atoms, 84 k-points): 13 s on 16 vCPUs (AMD EPYC).", "Our DFT code, r²SCAN single point with band energies, 3 runs (20 atoms, 20 k-points): from 10 s (bands at 41 k-points) to 18 s (bands at 59 k-points) on 16 vCPUs (AMD EPYC), summing to 44 s.", "Our DFT code, r²SCAN single point with band energies (20 atoms, 32 k-points, bands at 4 k-points): 24 s on 4 vCPUs (AMD EPYC).", "Our DFT code, HSE06 single point with band energies (20 atoms, 32 k-points, bands at 4 k-points): 4.3 min on 32 vCPUs (AMD EPYC).", "Our DFT code, r²SCAN DFPT Γ-point phonons, permittivity and Born charges with their ground state (20 atoms, 40 k-points, 240-point k-mesh for the density and further k-points of its own for the field's response): 8.1 min on 16 vCPUs (AMD EPYC).", "Our DFT code, r²SCAN DFPT Γ-point phonons with their ground state (20 atoms, 162 k-points): 3.9 min on 16 vCPUs (AMD EPYC).", "pydefect, finite-size charge corrections, 29 runs: 2 to 3 s each on 4 vCPUs, summing to 74 s.", "Its runs, timed or not, include those on the perfect crystal, and the semilocal search for the defect's structures."]}}